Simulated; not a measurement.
{"formula": "Cu7Ge3", "space_group": "C2/m", "property": "optical response and colour of a metal", "method": {"name": "r²SCAN", "program": "dft", "known_error": "In our tests on 21 metals, its reflectance near 633 nm missed the measured one by 4 percentage points in the median, but by 19 to 28 in copper, TiN and AuAl₂, and in an earlier test by 38 in VN."}, "notes": ["The spectrum is that of independent particles, without local fields or spin–orbit coupling. The free electrons' damping isn't calculated, but taken as 0.1 eV. The transitions between bands are smeared by 0.1 eV, and their lifetimes, which would smooth peaks and dips, are left out.", "A reflectance is a flat surface's at normal incidence, and the colour is that of its mirror reflection in daylight. They and ε are means over polarisations. The film is free-standing and has that mean ε, and the sunlight is AM1.5G. The sphere is far smaller than the wavelength, and a value for a range is a mean over photon energy.", "r²SCAN puts the filled d bands of Cu too high, so any transitions from them begin too low, in a true metal by some tenths of an eV.", "The lowest plasmon is taken as the first energy at which ε₁ rises through zero with an ε₂ under 2, or under 5 if that zero is sharp. The strongest peak of energy loss can lie far higher. Over 8 eV ε₁ often grazes zero, so the plasmon can be many eV wide, and another zero could have counted. Its energy hasn't been tested against measurement."], "values": {"unscreened_plasma_energy_of_free_electrons_eV": 7.12, "least_unscreened_plasma_energy_over_polarisations_eV": 6.61, "polarisation_of_plasmon_and_onset": "in the direction in which the crystal conducts best", "lowest_plasmon_eV": 17.13, "interband_onset_eV": null, "reflectance_percent": {"450 nm": 61, "550 nm": 68, "633 nm": 72, "650 nm": 73}, "permittivity_at_633_nm": {"ε1": -15, "ε2": 16}, "interband_ε2": {"0.5 eV": 112, "0.75 eV": 60, "1 eV": 41, "1.25 eV": 28, "1.5 eV": 20, "2 eV": 15, "3 eV": 11, "5 eV": 8.7}, "plasmonic_quality_−ε1/ε2_at_633_nm": 0.94, "colour_CIELAB": {"L*": 86, "a*": 0, "b*": 6, "C*": 6}, "sunlight_absorbed_by_an_opaque_piece_percent": 24, "daylight_through_a_10_nm_film_percent": 26, "width_of_hyperbolic_range_eV": 0.0, "absorption_of_a_small_sphere_in_water_um2_per_um3": {"400 to 700 nm": 17, "700 to 1350 nm": 2.4}, "mean_interband_ε2_from_800_to_2500_nm": 46}, "structure": {"cell": {"a": 13.433, "b": 3.686, "c": 5.265, "beta": 101.75}, "sites": [["Cu", "2a", 0, 0, 0], ["Cu", "4i", 0.2014, 0, 0.6089], ["Cu", "4i", 0.3992, 0, 0.1937], ["Cu", "4i", 0.4042, 0, 0.6947], ["Ge", "2c", 0, 0, 0.5], ["Ge", "4i", 0.1935, 0, 0.1203]], "relaxed_in": "r²SCAN", "starting_structure": "a calculated one from the Alexandria database"}, "ground_state": {"method": "r²SCAN", "program": "dft", "energy_above_hull_meV_per_atom": 87, "magnetic_order": "none"}, "notes_on_the_results": {"notes": ["The free electrons' plasma energy is 7.12 eV (7.4 along b, 7.3 at 19° from c and 6.6 at 31° from a). The plasmon is given for light polarised in the direction in which the crystal conducts best. With the transitions between bands, the lowest plasmon lies at 17.13 eV, where that polarisation's ε₁ rises through zero and ε₂, with the free electrons' part, is 0.60.", "For light polarised in the direction in which the crystal conducts best, the ε₂ of the transitions between bands is already over 1 at 0.3 eV, the lowest energy that is looked at, so no onset is given. A clear window, in which it stays under 1 just above the plasmon, is looked for only where the plasmon lies under 5 eV.", "The absorption of a small sphere of it in water has no strong, clear peak between 0.5 and 5 eV, but rises to 59 μm² per μm³ by 5 eV. The sphere's plasmon needs ε₁ near −3.5 and a small ε₂."]}, "run_times": {"this_property": ["r²SCAN single point with independent-particle optics (10 atoms, 540 k-points, 41 empty bands): 64 min on 16 vCPUs (AMD EPYC)."]}}